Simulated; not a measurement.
{"material": "amorphous Hf₄₇Zr₂₇Mg₁₆La₁₀ oxide", "family": "amorphous high-κ oxides", "design": {"base": "Hf", "second": "La", "second_percent": 10, "third": "Mg", "third_percent": 16, "fourth": "Zr", "fourth_percent": 27, "nitrogen": 0}, "nominal_atomic_percent": {"Hf": 16.85, "La": 3.58, "Mg": 5.73, "O": 64.16, "Zr": 9.68}, "method": "One cell of this glass, which learned potentials quenched from the melt and DFT then relaxed. One cell's values scatter about the glass's. Springs kept the hot anions from pairing. So fast a quench leaves more disorder than a real glass has, and the composition may really crystallise or unmix. VASP then calculated the cells in r²SCAN+rVV10 at one k-point, without spin. A cell counts as relaxed if no force is over 0.15 eV/Å. A learned potential proposes how the ions follow a strain or a field, and directions in which it slides are pinned. That can leave one cell's modulus a fifth too high. The moduli are Voigt's averages, an upper bound. Neighbours are counted within 1.32 times the cation's usual distance to its three nearest anions, and their means are over the cations. The mean bond length averages each kind of bond's median. The formation energy is from the elements' crystals and molecules, whose runs had their own cutoff and k-meshes, with no correction. The electrons' responses are plain r²SCAN's. The spectrum is of independent electrons on a finer mesh, with the empty bands raised by HSE06's shift. Tauc's line is fitted where α is 30,000 to 200,000 per cm, and no gap is given where it ends well below the cells' lowest transitions. The index is at 633 nm, from ε∞ in a finite field, with that spectrum's dispersion.", "check_against_measurements": {"summary": "Against measurements on dense films and bulk glasses of oxides and oxynitrides, this method's mean error, and its root-mean-square error in a change, were: density 1% low and 5% (45 cases); Young's modulus 18% low and 21% (29 cases); index 1% high and 3% (34 cases); dielectric constant κ 3% low and 37% (76 cases); Tauc gap 13% low and 23% (31 cases, and 1 with no value). Over amorphous materials of all sorts, they were 1% high and 2% for 50 bond lengths, and 1% high and 13% for 53 coordination numbers. No formation energy or thermal conductivity was compared.", "properties": {"density": {"bar": "met", "least_change_taken_as_resolved": "12%"}, "Young's modulus": {"bar": "missed, with an error in a change of 21% (23% among films), against a bar of 11% and 64% for predicting no change", "least_change_taken_as_resolved": "26%"}, "refractive index": {"bar": "missed, with an error in a change of 4.1% among films, against a bar of 3.5% and 19% for predicting no change", "least_change_taken_as_resolved": "7%"}, "dielectric constant κ": {"bar": "missed, with an error in a change of 37% (45% among films), against a bar of 15% and 90% for predicting no change", "least_change_taken_as_resolved": "57%"}, "Tauc gap": {"bar": "missed, with an error in a change of 23%, against a bar of 9% and 39% for predicting no change", "least_change_taken_as_resolved": "26%"}, "mean bond length": {"bar": "missed, with an error in a change of 2.7% among films, against a bar of 2% and 22% for predicting no change", "least_change_taken_as_resolved": "4%"}, "mean coordination number": {"bar": "missed, with an error in a change of 13% (15% among films), against a bar of 10% and 69% for predicting no change", "least_change_taken_as_resolved": "17%"}}}, "atoms_in_the_cell": {"Hf": 17, "La": 4, "Mg": 6, "O": 66, "Zr": 10}, "density_g_per_cm3": 7.279, "youngs_modulus_gpa": 140.781, "mean_coordination": 6.486, "mean_bond_length_angstrom": 2.18, "formation_energy_ev_per_atom": -3.621, "static_dielectric_constant": 20.86, "refractive_index": 2.075, "tauc_gap_ev": 5.304, "bulk_modulus_gpa": 130.948, "shear_modulus_gpa": 53.293, "electronic_dielectric_constant": 4.18, "hse06_gap_between_levels_at_gamma_ev": 5.36, "failures": [], "structure_from_the_learned_potential": {"cubic_cell_side_angstrom": 10.941, "positions_angstrom": {"Hf": [[10.897, 8.119, 0.816], [0.296, 4.693, 0.975], [7.437, 10.327, 3.787], [1.764, 6.004, 3.353], [3.716, 3.535, 3.064], [1.654, 0.742, 0.656], [9.161, 9.151, 6.37], [2.299, 1.612, 5.967], [8.59, 7.747, 9.554], [4.135, 10.891, 2.564], [6.88, 10.441, 0.5], [5.84, 8.763, 8.222], [9.005, 3.874, 7.647], [0.647, 6.292, 8.96], [3.58, 4.386, 10.507], [7.385, 6.503, 6.018], [8.287, 5.001, 0.402]], "La": [[4.537, 7.712, 4.132], [4.133, 1.151, 8.968], [0.912, 9.661, 8.34], [0.793, 9.761, 3.723]], "Mg": [[6.044, 2.864, 0.157], [0.771, 7.071, 5.858], [3.641, 7.158, 7.776], [8.214, 7.506, 2.723], [6.886, 2.374, 2.943], [1.134, 2.274, 3.207]], "O": [[5.405, 9.045, 0.461], [3.459, 9.024, 2.376], [0.593, 1.054, 4.928], [2.721, 2.532, 10.245], [3.265, 0.187, 4.49], [9.12, 5.661, 6.369], [8.125, 5.142, 9.155], [10.836, 4.514, 8.309], [1.345, 9.591, 1.04], [7.729, 9.458, 2.047], [6.656, 0.791, 5.207], [1.709, 4.145, 2.342], [2.077, 7.677, 4.406], [1.538, 4.801, 10.254], [0.574, 2.518, 0.64], [2.843, 10.875, 7.139], [9.374, 10.505, 7.766], [9.722, 3.694, 10.901], [5.568, 6.704, 7.132], [6.412, 7.207, 9.518], [4.651, 8.807, 6.408], [9.195, 10.564, 4.909], [0.108, 8.879, 5.948], [6.8, 4.557, 6.805], [3.972, 5.636, 8.963], [5.43, 9.903, 3.987], [6.239, 5.064, 0.009], [2.455, 3.028, 4.581], [3.834, 6.701, 0.533], [10.207, 7.617, 8.214], [8.686, 0.672, 10.94], [5.957, 0.694, 2.004], [8.421, 1.079, 2.975], [5.946, 10.725, 7.71], [1.02, 0.585, 9.676], [9.795, 9.041, 10.424], [7.396, 9.588, 9.567], [6.139, 7.171, 2.622], [10.183, 8.326, 2.669], [1.502, 7.93, 10.05], [6.316, 1.092, 10.145], [10.22, 2.966, 3.254], [7.717, 8.481, 4.939], [4.476, 3.578, 1.2], [7.8, 8.011, 7.476], [7.89, 3.139, 4.548], [1.793, 6.943, 7.442], [3.689, 5.49, 3.603], [5.345, 2.975, 3.998], [9.709, 2.178, 8.743], [5.103, 3.419, 9.367], [3.989, 8.735, 9.09], [1.79, 2.471, 7.66], [7.86, 5.977, 4.139], [4.472, 1.902, 6.499], [1.139, 6.553, 1.574], [7.541, 2.228, 7.514], [8.016, 7.06, 0.616], [0.287, 5.626, 4.616], [3.519, 10.833, 0.338], [2.825, 1.542, 2.282], [9.931, 3.217, 5.951], [7.643, 3.173, 1.313], [0.149, 0.659, 2.161], [9.548, 5.255, 2.134], [10.234, 6.327, 10.622]], "Zr": [[9.535, 1.667, 4.727], [4.797, 10.732, 5.888], [5.984, 5.264, 8.703], [8.106, 0.768, 8.859], [6.274, 2.706, 5.874], [9.527, 1.92, 1.303], [3.21, 8.675, 0.207], [9.413, 4.705, 4.305], [0.713, 2.778, 9.289], [5.824, 7.031, 0.709]]}}, "structure_relaxed_by_dft": {"cubic_cell_side_angstrom": 10.918, "positions_angstrom": {"Hf": [[10.856, 8.111, 0.815], [0.296, 4.692, 0.972], [7.437, 10.289, 3.794], [1.767, 5.992, 3.342], [3.722, 3.528, 3.06], [1.659, 0.751, 0.655], [9.16, 9.114, 6.368], [2.307, 1.635, 5.955], [8.551, 7.72, 9.523], [4.139, 10.867, 2.544], [6.872, 10.416, 0.493], [5.814, 8.748, 8.194], [8.988, 3.864, 7.63], [0.623, 6.283, 8.942], [3.57, 4.396, 10.497], [7.365, 6.493, 6.0], [8.269, 4.983, 0.396]], "La": [[4.524, 7.695, 4.133], [4.094, 1.163, 8.949], [0.962, 9.631, 8.298], [0.826, 9.744, 3.724]], "Mg": [[6.025, 2.845, 0.162], [0.763, 7.033, 5.844], [3.628, 7.133, 7.749], [8.186, 7.486, 2.712], [6.875, 2.366, 2.929], [1.142, 2.278, 3.199]], "O": [[5.382, 9.025, 0.485], [3.424, 9.008, 2.391], [0.605, 1.056, 4.924], [2.712, 2.529, 10.258], [3.255, 0.2, 4.473], [9.104, 5.654, 6.337], [8.116, 5.163, 9.129], [10.811, 4.507, 8.282], [1.337, 9.576, 1.035], [7.711, 9.433, 2.043], [6.66, 0.776, 5.205], [1.727, 4.142, 2.316], [2.089, 7.649, 4.412], [1.53, 4.803, 10.223], [0.576, 2.519, 0.644], [2.836, 10.852, 7.115], [9.364, 10.472, 7.753], [9.712, 3.686, 10.861], [5.545, 6.67, 7.093], [6.378, 7.195, 9.493], [4.627, 8.784, 6.389], [9.191, 10.53, 4.911], [0.137, 8.861, 5.939], [6.807, 4.534, 6.806], [3.963, 5.633, 8.948], [5.419, 9.89, 3.967], [6.223, 5.043, 10.914], [2.445, 3.043, 4.57], [3.806, 6.657, 0.539], [10.162, 7.603, 8.174], [8.667, 0.661, 0.007], [5.948, 0.712, 1.982], [8.404, 1.068, 2.974], [5.92, 10.708, 7.692], [1.054, 0.583, 9.641], [9.745, 9.019, 10.401], [7.356, 9.558, 9.542], [6.121, 7.151, 2.606], [10.164, 8.312, 2.682], [1.476, 7.905, 10.04], [6.299, 1.085, 10.124], [10.206, 2.966, 3.234], [7.7, 8.449, 4.922], [4.478, 3.582, 1.203], [7.758, 8.003, 7.451], [7.873, 3.139, 4.528], [1.777, 6.937, 7.439], [3.692, 5.477, 3.606], [5.334, 2.934, 3.991], [9.69, 2.172, 8.733], [5.085, 3.41, 9.346], [3.956, 8.713, 9.078], [1.809, 2.487, 7.66], [7.811, 5.957, 4.125], [4.456, 1.903, 6.467], [1.126, 6.552, 1.571], [7.537, 2.216, 7.5], [7.985, 7.042, 0.61], [0.287, 5.597, 4.589], [3.52, 10.808, 0.346], [2.826, 1.545, 2.277], [9.9, 3.206, 5.942], [7.635, 3.164, 1.304], [0.156, 0.667, 2.168], [9.516, 5.251, 2.126], [10.202, 6.312, 10.602]], "Zr": [[9.532, 1.654, 4.714], [4.785, 10.711, 5.867], [5.966, 5.235, 8.685], [8.094, 0.758, 8.839], [6.279, 2.693, 5.863], [9.509, 1.915, 1.306], [3.186, 8.646, 0.214], [9.377, 4.694, 4.284], [0.706, 2.779, 9.279], [5.803, 7.011, 0.698]]}}, "run_times": ["melt and quench on the learned potential PET-MAD-S 1.6 (with VASP's single points, to correct its pressure), 6 runs (98 to 103 atoms): 6,866 to 9,619 s each on 4 vCPUs (AMD EPYC).", "r²SCAN+rVV10 relaxation in VASP, 6 runs (98 to 103 atoms): 405 to 6,585 s each on 16 vCPUs (AMD EPYC, Intel Xeon).", "r²SCAN response to a field in VASP, 4 runs (98 to 103 atoms): 1,677 to 3,798 s each on 16 vCPUs (AMD EPYC, Intel Xeon).", "r²SCAN+rVV10 force constants in VASP, 4 runs (98 to 103 atoms): 494 to 1,616 s each on 16 vCPUs (AMD EPYC, Intel Xeon).", "r²SCAN+rVV10 elastic constants in VASP, 6 runs (98 to 103 atoms): 1,214 to 2,969 s each on 16 vCPUs (AMD EPYC, Intel Xeon).", "HSE06 levels in VASP, 4 runs (98 to 103 atoms): 330 to 475 s each on 16 vCPUs (AMD EPYC, Intel Xeon).", "r²SCAN optical spectrum in VASP, 4 runs (98 to 103 atoms): 862 to 1,128 s each on 16 vCPUs (AMD EPYC, Intel Xeon).", "r²SCAN response to a field in VASP (again, by damped steps, as the Born charges had missed their sum rule) (98 atoms): 1,475 s on 16 vCPUs (Intel Xeon)."]}